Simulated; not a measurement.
{"formula": "CuPtF6", "space_group": "P-1", "property": "phonon spectrum", "method": {"name": "harmonic phonons by finite displacements in r²SCAN", "program": "Our DFT code for the forces and phonopy 4.13 for the interpolation, with our own scripts for the force constants and sums", "known_error": "In our tests of r²SCAN, 11 of 136 crystals with a measured structure had an imaginary mode, and in 7 crystals whose lowest mode was at 20i to 73i cm⁻¹, VASP's lay within 9 cm⁻¹ of it."}, "notes": ["The force constants are from frozen waves at 8 distinct wavevectors, on a superlattice that is at least 9 Å across.", "The LO–TO splitting is from Born charges and ε∞ found by perturbation theory in our DFT code with PBEsol+U, on the crystal as relaxed in PBEsol+U, with a U of 7 eV on Cu, so the longitudinal modes and the highest frequency are less sure than the rest.", "The optical frequencies at Γ are without the shift of the longitudinal modes.", "The zone's boundary is listed only where a wave doubles the cell.", "The dispersion's lines are in the reciprocal axes of the conventional cell, and run from Γ up to the wave that doubles the primitive cell. A point with * is interpolated, which is least sure for the lowest branches, and can make a real mode imaginary. At ζ = 0 the longitudinal modes have their shift for that direction. On a superlattice under 10 Å across, a low mode with * can be off by half or more, as one was in our test of HfVGe.", "A negative frequency is an imaginary one.", "Wavevectors q are in the reciprocal axes of the conventional cell.", "The values leave out spin–orbit coupling.", "The remaining notes are on the crystal's structure and ground state.", "A measured crystal that otherwise matches it is reported with a distortion to a lower symmetry, which the calculated one lacks.", "r²SCAN can choose the wrong magnetic order, or give one to a crystal that really has none."], "caution": "Some of these results are doubtful; see the notes after them.", "values": {"has_imaginary_modes": true, "most_imaginary_frequency_cm-1": -36, "most_imaginary_at": "q = (0, 0, 1/2)", "highest_frequency_cm-1": 630, "optical_frequencies_at_gamma_cm-1": [124, 158, 176, 187, 210, 220, 222, 225, 232, 242, 252, 301, 320, 328, 414, 539, 559, 562, 565, 570, 590], "highest_longitudinal_frequency_at_gamma_cm-1": 629, "frequencies_at_zone_boundary_cm-1": {"q = (0, 0, 1/2)": [-36, 90, 106, 110, 125, 152, 161, 183, 205, 226, 232, 256, 275, 281, 287, 304, 360, 370, 488, 550, 575, 578, 601, 625], "q = (0, 1/2, 0)": [-30, 92, 110, 121, 124, 142, 150, 186, 215, 215, 232, 254, 274, 278, 287, 311, 364, 367, 491, 551, 574, 578, 601, 613], "q = (1/2, 1/2, 0)": [-25, 96, 98, 113, 116, 128, 149, 197, 217, 218, 236, 261, 269, 279, 294, 294, 366, 370, 493, 550, 575, 577, 601, 614], "q = (1/2, 0, 1/2)": [-17, 101, 102, 110, 113, 115, 162, 180, 212, 214, 242, 259, 261, 281, 288, 322, 354, 378, 491, 553, 575, 579, 600, 616], "q = (0, 1/2, 1/2)": [59, 68, 99, 114, 135, 145, 168, 180, 206, 221, 237, 244, 253, 271, 302, 316, 335, 416, 550, 561, 569, 572, 578, 594], "q = (1/2, 0, 0)": [59, 66, 98, 108, 131, 166, 176, 180, 184, 207, 237, 251, 260, 274, 299, 314, 337, 416, 552, 563, 566, 570, 579, 595], "q = (1/2, 1/2, 1/2)": [78, 80, 96, 125, 131, 160, 162, 172, 199, 212, 233, 244, 256, 269, 299, 317, 336, 422, 540, 563, 568, 571, 572, 599]}, "dispersion_cm-1": {"(ζ, 0, 0)": {"ζ = 0": [0, 0, 0, 124, 158, 180, 199, 210, 220, 222, 228, 232, 242, 252, 301, 324, 332, 416, 539, 562, 564, 570, 590, 623], "ζ = 1/8*": [15, 17, 40, 124, 153, 177, 187, 205, 211, 225, 229, 242, 245, 261, 301, 315, 331, 416, 534, 558, 564, 575, 591, 625], "ζ = 1/4*": [33, 37, 78, 124, 137, 159, 181, 194, 207, 220, 231, 246, 260, 278, 295, 301, 331, 416, 530, 555, 564, 577, 595, 620], "ζ = 3/8*": [50, 57, 100, 117, 129, 149, 180, 185, 198, 210, 235, 249, 265, 271, 299, 307, 333, 416, 538, 560, 564, 577, 587, 604], "ζ = 1/2": [59, 66, 98, 108, 131, 166, 176, 180, 184, 207, 237, 251, 260, 274, 299, 314, 337, 416, 552, 563, 566, 570, 579, 595]}, "(0, ζ, 0)": {"ζ = 0": [0, 0, 0, 124, 158, 184, 187, 216, 220, 222, 228, 232, 242, 252, 301, 325, 335, 414, 539, 562, 563, 570, 590, 620], "ζ = 1/8*": [-4, 28, 33, 128, 153, 180, 187, 205, 214, 217, 229, 241, 249, 257, 305, 322, 333, 411, 528, 557, 566, 575, 593, 619], "ζ = 1/4*": [-13, 55, 64, 135, 142, 162, 177, 192, 212, 215, 230, 246, 259, 270, 304, 321, 330, 401, 510, 553, 570, 579, 598, 616], "ζ = 3/8*": [-25, 79, 94, 122, 142, 147, 155, 188, 214, 215, 231, 251, 267, 282, 290, 316, 345, 385, 496, 551, 573, 579, 600, 613], "ζ = 1/2": [-30, 92, 110, 121, 124, 142, 150, 186, 215, 215, 232, 254, 274, 278, 287, 311, 364, 367, 491, 551, 574, 578, 601, 613]}, "(0, 0, ζ)": {"ζ = 0": [0, 0, 0, 124, 158, 177, 197, 214, 220, 222, 232, 232, 242, 253, 301, 322, 332, 415, 539, 559, 565, 570, 590, 627], "ζ = 1/8*": [-3, 28, 37, 123, 151, 173, 194, 206, 219, 225, 228, 238, 248, 255, 307, 319, 329, 411, 525, 558, 568, 574, 592, 627], "ζ = 1/4*": [-15, 55, 72, 119, 136, 165, 186, 194, 216, 223, 227, 249, 256, 265, 309, 321, 324, 400, 506, 553, 575, 577, 596, 626], "ζ = 3/8*": [-29, 77, 104, 114, 118, 158, 172, 185, 208, 225, 231, 255, 265, 278, 294, 311, 343, 385, 492, 550, 576, 577, 600, 625], "ζ = 1/2": [-36, 90, 106, 110, 125, 152, 161, 183, 205, 226, 232, 256, 275, 281, 287, 304, 360, 370, 488, 550, 575, 578, 601, 625]}}, "density_of_states": {"bin_width_cm-1": 40, "percent_of_modes": [2, 6, 8, 10, 10, 10, 13, 8, 5, 2, 2, 0, 3, 5, 13, 4], "percent_imaginary": 0.3}, "mean_frequency_cm-1": null, "zero_point_energy_meV_per_atom": null, "vibrational_entropy_J_per_K_mol_atoms": null, "isochoric_heat_capacity_J_per_K_mol_atoms": null}, "structure": {"cell": {"a": 4.884, "b": 4.945, "c": 5.307, "alpha": 92.22, "beta": 114.72, "gamma": 119.22}, "sites": [["Cu", "1a", 0, 0, 0], ["Pt", "1g", 0, 0.5, 0.5], ["F", "2i", 0.1501, 0.9017, 0.7515], ["F", "2i", 0.1541, 0.7447, 0.2542], ["F", "2i", 0.4832, 0.5944, 0.7445]], "relaxed_in": "r²SCAN", "starting_structure": "a calculated one from the Alexandria database"}, "ground_state": {"method": "r²SCAN", "program": "our DFT code", "energy_above_hull_meV_per_atom": 0, "magnetic_order": "ferromagnetic", "kind_of_order_is_decided_in_this_method": false}, "notes_on_the_results": {"notes": ["There are imaginary modes at 4 of the 8 wavevectors that were calculated. The lowest calculated mode is 36i cm⁻¹ at q = (0, 0, 1/2). It has 64% of its kinetic energy on Pt and 36% on F. F moves furthest. So the crystal would distort at 0 K, unless zero-point motion prevents it. Heat can make such a structure stable, which harmonic phonons can't show.", "The sums over the modes don't count as values, since they need every mode to be real. With every imaginary mode, which is 0.3% of all, taken as a real one of the same size, the sums over the zone give a mean frequency of 299 cm⁻¹, a zero-point energy of 55.6 meV per atom, and at 298 K an entropy of 23.9 and a heat capacity of 20.4 J/(K·mol of atoms). The lowest gap in the spectrum runs from 422 to 488 cm⁻¹.", "The forces are those of its calculated ferromagnetic order at 0 K.", "The remaining notes are on the crystal's structure and ground state.", "The crystal's relaxation began in space group R-3 with 8 atoms in the primitive cell, and didn't keep that symmetry.", "The magnetic order is undecided, since the lowest states are too close to rank with confidence.", "Without a U, the gap in r²SCAN of a compound with moments on an open d shell can be several times too narrow."]}, "run_times": {"this_property": ["Our DFT code, r²SCAN single point, 124 runs (spin-polarised): from 19 s (8 atoms, 768 k-points) to 95 s (16 atoms, 384 k-points) on 16 vCPUs, summing to 1.7 h.", "Our DFT code, PBEsol+U single point, 4 runs (8 atoms, spin-polarised): from 5 s (48 k-points, light settings) to 9 s (100 k-points) on 4 vCPUs (AMD EPYC), summing to 29 s.", "Our DFT code, PBEsol+U single point (8 atoms, 432 k-points, spin-polarised): 13 s on 16 vCPUs (AMD EPYC).", "Our DFT code, PBEsol+U search for the lowest filling of the orbitals, 2 runs (8 atoms, 3×3×3 k-mesh, spin-polarised, light settings): 6 to 17 s each on 4 vCPUs (AMD EPYC).", "Our DFT code, PBEsol+U relaxation (8 atoms, 100 k-points, spin-polarised, 11 steps): 15 s on 16 vCPUs (AMD EPYC).", "Our DFT code, PBEsol+U single point with band energies, 2 runs (8 atoms, 432 k-points, spin-polarised): 13 s (bands at 7 k-points) and 22 s (bands at 324 k-points) on 16 vCPUs (AMD EPYC).", "Our DFT code, PBEsol+U DFPT permittivity and Born charges with their ground state (8 atoms, 240 k-points, further k-points of its own for the field's response, spin-polarised): 60 s on 16 vCPUs (AMD EPYC).", "phonopy, phonon spectrum and thermal properties from given force constants (8 atoms): 4 s on 4 vCPUs (AMD EPYC).", "phonopy, phonon density of states from given force constants (8 atoms): 3 s on 4 vCPUs (AMD EPYC).", "phonopy, phonon dispersion from given force constants (8 atoms): 2 s on 4 vCPUs (AMD EPYC).", "Together these used 28 vCPU-hours."]}}